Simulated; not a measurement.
{"formula": "La2Pt3AuSb4", "space_group": "P-4m2", "property": "Bader charges", "method": {"name": "r²SCAN, with Bader's analysis of the density", "program": "our DFT code", "known_error": "In our tests on over 100 crystals, our DFT code's and VASP's mean charges of an element differed by 0.01 e in the median, and by about 0.3 e at most, in perchlorates, where our DFT code's match a calculation with all the electrons."}, "notes": ["Sites are numbered by element in the order of the structure's list, and are given only where an element's atoms differ by 0.05 e or more.", "A Bader charge is not an oxidation state: in a salt it's usually smaller, and in an alloy it also counts how the atoms share the space.", "Our own script averages the atoms' charges, and gives any maximum of the density on a bond between two like atoms of a non-metal or metalloid to those atoms.", "Electrons between the atoms, as in an electride, count as an atom's unless the density has a maximum there.", "The values leave out spin–orbit coupling."], "structure": {"cell": {"a": 4.779, "c": 10.272}, "sites": [["La", "2g", 0, 0.5, 0.2415], ["Pt", "1a", 0, 0, 0], ["Pt", "2g", 0, 0.5, 0.6171], ["Au", "1b", 0.5, 0.5, 0], ["Sb", "1c", 0.5, 0.5, 0.5], ["Sb", "1d", 0, 0, 0.5], ["Sb", "2g", 0, 0.5, 0.8705]], "relaxed_in": "r²SCAN", "starting_structure": "a calculated one from the Alexandria database"}, "values": {"mean_charges_e": {"La": 1.65, "Pt": -1.16, "Au": -0.79, "Sb": 0.25}, "charges_of_unlike_sites_e": {"Pt1": -1.06, "Pt2": -1.21, "Sb1": 0.29, "Sb2": 0.29, "Sb3": 0.21}, "mean_basin_volumes_Å3": {"La": 23.4, "Pt": 24.8, "Au": 23.6, "Sb": 22.4}}, "ground_state": {"method": "r²SCAN", "program": "our DFT code", "energy_above_hull_meV_per_atom": 67, "magnetic_order": "none"}, "run_times": {"this_property": ["Our DFT code, r²SCAN single point with Bader charges (10 atoms, 384 k-points): 51 s on 4 vCPUs (AMD EPYC)."]}}